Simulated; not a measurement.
{"formula": "RbLiU2Se5", "space_group": "I4/mcm", "property": "magnetic ground state among collinear orders", "method": {"name": "r²SCAN+rVV10", "program": "dft", "known_error": "On compounds of Ce, Yb and the actinides in our tests, it told rightly whether a magnet has a net moment or is an antiferromagnet in 29 of 41, and gave moments to 30 of 43 that have no magnetic order. Its competing phases and elements may have used any of our builds. Put on one zero, their energies agreed within 0.13 meV per atom in nine of ten, but about one magnetic run in fifty ended in another state."}, "notes": ["The moments are spins alone, and a site's is that within a sphere whose radius is about 0.4 of its atom's shortest bond.", "A label such as Se1 counts that element's sites, in the structure's order.", "A partly filled 5f shell has several states in r²SCAN, and a calculation can end in one that is up to 0.1 eV per atom above the lowest, with another gap and another ranking of the magnetic orders.", "The moments on uranium are the spins alone, without the orbital moment, which opposes the spin and is usually as large or larger. The real moments on uranium, and their order, may be quite different, or they may vanish.", "r²SCAN puts the filled 5f levels of uranium too high and the empty ones too low, so the real gap may be much wider than r²SCAN's."], "caution": "Some of these results are doubtful; see the notes after them.", "structure": {"cell": {"a": 7.958, "c": 14.658}, "sites": [["Rb", "4a", 0, 0, 0.25], ["Li", "4b", 0, 0.5, 0.25], ["U", "8h", 0.1611, 0.6611, 0], ["Se", "4c", 0, 0, 0], ["Se", "16l", 0.1453, 0.6453, 0.3769]], "relaxed_in": "r²SCAN+rVV10", "starting_structure": "a calculated one from the Alexandria database"}, "values": {"magnetic_order": "ferromagnetic", "kind_of_order_is_decided_in_this_method": false, "net_moment_μB_per_formula_unit": 4.0, "magnetisation_T": 0.2, "site_moments_μB": {"U": 2.0, "Se1": -0.09, "Se2": -0.07}, "list_of_orders": [{"order": "spins opposed in all of the U–U pairs at 3.63 Å, half at 4.22 Å, none at 5.97 Å and half at 7.60 Å", "energy_meV_per_magnetic_atom": -29}, {"order": "spins opposed in none of the U–U pairs at 3.63 Å, all at 4.22 Å, none at 5.97 Å and none at 7.60 Å", "energy_meV_per_magnetic_atom": -25}, {"order": "spins opposed in none of the U–U pairs at 3.63 Å, all at 4.22 Å, none at 5.97 Å and all at 7.60 Å", "energy_meV_per_magnetic_atom": -25}, {"order": "parallel spins", "energy_meV_per_magnetic_atom": 0}, {"order": "spins opposed in none of the U–U pairs at 3.63 Å, half at 4.22 Å, all at 5.97 Å and half at 7.60 Å", "energy_meV_per_magnetic_atom": 28}]}, "ground_state": {"method": "r²SCAN+rVV10", "program": "dft", "energy_above_hull_meV_per_atom": 1}, "notes_on_the_results": {"notes": ["By their coarse meshes of k-points, the list's energies can be several meV off.", "The magnetic order is undecided, since the states that were compared may fill their orbitals differently. The values are for the one that ends lowest. The pairs that Se bridges at over 140° are U–Se–U at 5.97 Å (180°).", "This is the lowest state found from ten collinear starts. The list's distances and energies, per U, are from rougher runs with fewer k-points, on the structure relaxed from parallel spins. With the two compared states relaxed and with the full k-points, the best other state lies 11.4 meV per U higher. The list leaves out further states, from +0.2 up. In the list, the state at 0 is a metal.", "The rougher runs and the final ones disagree by far more than their k-points explain, so they probably reached different fillings of the orbitals. So the differences from parallel spins in the list aren't couplings of the spins, and the order is in doubt.", "Its bands and formation energy have no values with spin–orbit coupling, since the further runs for that didn't find the crystal's gap again, even without the coupling.", "The sizes of their spin moments in μB with the coupling, and in brackets without it, are: U 1.87 (2.05), net 3.81 (4.00) per formula unit."]}}